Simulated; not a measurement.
{"formula": "Ni(NO3)2·6H2O", "space_group": "P-1", "property": "electric field gradients and quadrupole couplings", "method": {"name": "r²SCAN+U+rVV10 (U = 2.4 eV on Ni)", "program": "our DFT code", "known_error": "In our tests on 74 crystals, none a known magnet or with a U, 83 quadrupole couplings lay typically 10% from the measured ones, but small ones can be far off, and in four salts with nearly degenerate d orbitals Fe's Mössbauer splittings were mostly 1.6 to 3 times too large."}, "notes": ["The gradients are for atoms at rest. Vzz is the tensor's principal value of largest size. A coupling is the size of eQVzz/h, for the isotope's tabulated quadrupole moment Q (Stone, IAEA, INDC(NDS)-0833, 2021). A site's number counts its element's sites in the structure's order.", "The gradient at Ni is less sure than the known error says. In our repeats of gradients over 0.3 × 10²¹ V/m² that passed our other checks, our DFT code's and VASP's sizes differed by over a quarter at 17 of 48 sites of Ni and 12 of 44 of Ir, against 4% of all others.", "The gradients are those of the magnetic state, whose order, uneven filling of the orbitals or slight distortion can give a site a gradient or an asymmetry that the structure's symmetry forbids. Where it makes a site's atoms differ, the largest is given. An NQR line leaves out the hyperfine field of that order, which would split it.", "Our tests had no ²H, and no ¹⁴N in a molecule. Where water or a CH₃, NH₃ or NH₄ group turns, a measured coupling is an average, and can be far smaller.", "The remaining notes are on the crystal's structure and ground state.", "In our tests on oxides of divalent Mn or Ni, the gap in r²SCAN with a U was mostly too narrow, by up to 1.8 eV.", "r²SCAN+U+rVV10 can choose the wrong magnetic order, or give one to a crystal that really has none."], "caution": "Some of these results are doubtful; see the notes after them.", "structure": {"cell": {"a": 5.652, "b": 7.597, "c": 11.163, "alpha": 107.13, "beta": 97.64, "gamma": 100.55}, "sites": [["N", "2i", 0.0634, 0.2617, 0.3882], ["N", "2i", 0.2859, 0.0543, 0.1277], ["H", "2i", 0.1126, 0.1517, 0.887], ["H", "2i", 0.1039, 0.8774, 0.3328], ["H", "2i", 0.0857, 0.719, 0.3957], ["H", "2i", 0.2431, 0.4007, 0.1328], ["H", "2i", 0.2731, 0.566, 0.9857], ["H", "2i", 0.1875, 0.5996, 0.1921], ["H", "2i", 0.325, 0.013, 0.621], ["H", "2i", 0.3406, 0.691, 0.8997], ["H", "2i", 0.299, 0.601, 0.6343], ["H", "2i", 0.3586, 0.0824, 0.8707], ["H", "2i", 0.3603, 0.1523, 0.5445], ["H", "2i", 0.4461, 0.4528, 0.3623], ["Ni", "2i", 0.338, 0.3546, 0.7667], ["O", "2i", 0.0358, 0.743, 0.3164], ["O", "2i", 0.1504, 0.7783, 0.5892], ["O", "2i", 0.1329, 0.413, 0.3686], ["O", "2i", 0.1452, 0.1611, 0.1223], ["O", "2i", 0.2043, 0.888, 0.1233], ["O", "2i", 0.2012, 0.1496, 0.3868], ["O", "2i", 0.2478, 0.5675, 0.8975], ["O", "2i", 0.2843, 0.1919, 0.8797], ["O", "2i", 0.2981, 0.5364, 0.1441], ["O", "2i", 0.3812, 0.5003, 0.6394], ["O", "2i", 0.4197, 0.1376, 0.6262], ["O", "2i", 0.4851, 0.8881, 0.8616]], "relaxed_in": "r²SCAN+U+rVV10 (U = 2.4 eV on Ni)", "starting_structure": "a measured one from the Crystallography Open Database"}, "values": {"sites": {"N1": {"Vzz_1e21_V_per_m2": 0.47, "asymmetry": 0.93, "Vzz_axis": "at 82° to its shortest bond (to O)", "isotope": "14N", "quadrupole_coupling_size_MHz": 0.233, "highest_NQR_line_MHz": 0.229}, "N2": {"Vzz_1e21_V_per_m2": 0.48, "asymmetry": 0.96, "Vzz_axis": "towards a neighbouring O", "isotope": "14N", "quadrupole_coupling_size_MHz": 0.237, "highest_NQR_line_MHz": 0.234}, "H1": {"Vzz_1e21_V_per_m2": 3.24, "asymmetry": 0.13, "isotope": "2H", "quadrupole_coupling_size_MHz": 0.224, "highest_NQR_line_MHz": 0.175}, "H2": {"Vzz_1e21_V_per_m2": 3.68, "asymmetry": 0.13, "isotope": "2H", "quadrupole_coupling_size_MHz": 0.254, "highest_NQR_line_MHz": 0.199}, "H3": {"Vzz_1e21_V_per_m2": 3.89, "asymmetry": 0.1, "isotope": "2H", "quadrupole_coupling_size_MHz": 0.269, "highest_NQR_line_MHz": 0.208}, "H4": {"Vzz_1e21_V_per_m2": 3.21, "asymmetry": 0.11, "isotope": "2H", "quadrupole_coupling_size_MHz": 0.222, "highest_NQR_line_MHz": 0.173}, "H5": {"Vzz_1e21_V_per_m2": 3.45, "asymmetry": 0.11, "isotope": "2H", "quadrupole_coupling_size_MHz": 0.239, "highest_NQR_line_MHz": 0.186}, "H6": {"Vzz_1e21_V_per_m2": 3.57, "asymmetry": 0.09, "isotope": "2H", "quadrupole_coupling_size_MHz": 0.246, "highest_NQR_line_MHz": 0.19}, "H7": {"Vzz_1e21_V_per_m2": 3.47, "asymmetry": 0.11, "isotope": "2H", "quadrupole_coupling_size_MHz": 0.24, "highest_NQR_line_MHz": 0.186}, "H8": {"Vzz_1e21_V_per_m2": 3.47, "asymmetry": 0.11, "isotope": "2H", "quadrupole_coupling_size_MHz": 0.24, "highest_NQR_line_MHz": 0.187}, "H9": {"Vzz_1e21_V_per_m2": 3.61, "asymmetry": 0.13, "isotope": "2H", "quadrupole_coupling_size_MHz": 0.25, "highest_NQR_line_MHz": 0.195}, "H10": {"Vzz_1e21_V_per_m2": 3.25, "asymmetry": 0.12, "isotope": "2H", "quadrupole_coupling_size_MHz": 0.224, "highest_NQR_line_MHz": 0.175}, "H11": {"Vzz_1e21_V_per_m2": 3.72, "asymmetry": 0.1, "isotope": "2H", "quadrupole_coupling_size_MHz": 0.257, "highest_NQR_line_MHz": 0.199}, "H12": {"Vzz_1e21_V_per_m2": 3.36, "asymmetry": 0.14, "isotope": "2H", "quadrupole_coupling_size_MHz": 0.232, "highest_NQR_line_MHz": 0.182}, "Ni": {"Vzz_1e21_V_per_m2": 1.63, "asymmetry": 0.26, "isotope": "61Ni", "quadrupole_coupling_size_MHz": 6.4, "highest_NQR_line_MHz": 3.23}, "O1": {"Vzz_1e21_V_per_m2": -13.8, "asymmetry": 0.74, "isotope": "17O", "quadrupole_coupling_size_MHz": 8.57, "highest_NQR_line_MHz": 2.37}, "O2": {"Vzz_1e21_V_per_m2": 21.9, "asymmetry": 0.7, "isotope": "17O", "quadrupole_coupling_size_MHz": 13.6, "highest_NQR_line_MHz": 3.77}, "O3": {"Vzz_1e21_V_per_m2": 20.6, "asymmetry": 0.89, "isotope": "17O", "quadrupole_coupling_size_MHz": 12.8, "highest_NQR_line_MHz": 3.44}, "O4": {"Vzz_1e21_V_per_m2": 21.2, "asymmetry": 0.82, "isotope": "17O", "quadrupole_coupling_size_MHz": 13.1, "highest_NQR_line_MHz": 3.56}, "O5": {"Vzz_1e21_V_per_m2": 21.3, "asymmetry": 0.79, "isotope": "17O", "quadrupole_coupling_size_MHz": 13.2, "highest_NQR_line_MHz": 3.61}, "O6": {"Vzz_1e21_V_per_m2": 21.8, "asymmetry": 0.84, "isotope": "17O", "quadrupole_coupling_size_MHz": 13.5, "highest_NQR_line_MHz": 3.66}, "O7": {"Vzz_1e21_V_per_m2": -13.1, "asymmetry": 0.72, "isotope": "17O", "quadrupole_coupling_size_MHz": 8.1, "highest_NQR_line_MHz": 2.24}, "O8": {"Vzz_1e21_V_per_m2": -13.1, "asymmetry": 0.66, "isotope": "17O", "quadrupole_coupling_size_MHz": 8.13, "highest_NQR_line_MHz": 2.28}, "O9": {"Vzz_1e21_V_per_m2": -11.9, "asymmetry": 0.82, "isotope": "17O", "quadrupole_coupling_size_MHz": 7.35, "highest_NQR_line_MHz": 2.0}, "O10": {"Vzz_1e21_V_per_m2": -13.8, "asymmetry": 0.65, "isotope": "17O", "quadrupole_coupling_size_MHz": 8.53, "highest_NQR_line_MHz": 2.39}, "O11": {"Vzz_1e21_V_per_m2": -12.9, "asymmetry": 0.8, "isotope": "17O", "quadrupole_coupling_size_MHz": 7.98, "highest_NQR_line_MHz": 2.18}, "O12": {"Vzz_1e21_V_per_m2": 21.9, "asymmetry": 0.63, "isotope": "17O", "quadrupole_coupling_size_MHz": 13.5, "highest_NQR_line_MHz": 3.81}}}, "ground_state": {"method": "r²SCAN+U+rVV10", "program": "our DFT code", "energy_above_hull_meV_per_atom": 0, "magnetic_order": "antiferromagnetic", "kind_of_order_is_decided_in_this_method": false}, "notes_on_the_results": {"notes": ["By Löwdin's projections, N1's p orbital along the axis of Vzz holds 0.98 electrons, and the two across it 1.06 each on average; N2's p orbital along the axis of Vzz holds 0.98 electrons, and the two across it 1.07 each on average. These counts move charge from anions to cations, so they compare only between sites with like neighbours, and to about 0.03 electron. In our tests an imbalance of under 0.2 electron followed the gradient poorly.", "Where the asymmetry is near 1, Vzz's sign and axis say little.", "The remaining notes are on the crystal's structure and ground state.", "Its volume ends 8% smaller than in the measured structure from which it began. The calculation leaves out thermal and zero-point expansion.", "The magnetic order is undecided, since the lowest states are too close to rank with confidence."]}, "run_times": {"this_property": ["Our DFT code, r²SCAN+U+rVV10 single point with electric field gradients (54 atoms, 105 k-points, spin-polarised): 4.3 min on 16 vCPUs (Intel Xeon).", "Our DFT code, r²SCAN+U+rVV10 single point (54 atoms, 105 k-points, spin-polarised): 6.3 min on 16 vCPUs (Intel Xeon).", "Together these used 2.8 vCPU-hours."]}}